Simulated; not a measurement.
{"formula": "SrCa3O4", "space_group": "Pm-3m", "property": "point defect", "of": {"defect": "N on O's site", "site": ["O", "1b", 0.5, 0.5, 0.5]}, "method": {"name": "HSE06 supercell at one k-point, with the atoms held where r²SCAN left them after a search in PBEsol, and corrected for its size", "program": "VASP 6.6.1, with our DFT code for the band gap and the permittivities, and pydefect 0.10.1 for the correction"}, "notes": ["Each charge's spin was chosen at a k-point that splits degenerate levels, and in PBEsol unless another came close there, so a higher one may be the true one. Only the nearest neighbours are listed, so longer bonds may be left out.", "The remaining notes are on the crystal's structure and ground state.", "The gap in r²SCAN is typically 20 to 30% too narrow, by our tests."], "caution": "Some of these results are doubtful; see the notes after them.", "values": {"host_band_gap_eV": 5.03, "stable_charges": [1, 0, -1], "transition_levels": [{"charges": "+1/0", "above_valence_band_eV": 0.91, "below_conduction_band_eV": 4.12}, {"charges": "0/-1", "above_valence_band_eV": 2.14, "below_conduction_band_eV": 2.89}]}, "structure": {"cell": {"a": 4.901}, "sites": [["Sr", "1a", 0, 0, 0], ["Ca", "3c", 0, 0.5, 0.5], ["O", "1b", 0.5, 0.5, 0.5], ["O", "3d", 0.5, 0, 0]], "relaxed_in": "r²SCAN", "starting_structure": "a calculated one from the Materials Project"}, "ground_state": {"method": "r²SCAN", "program": "our DFT code", "energy_above_hull_meV_per_atom": 45, "magnetic_order": "none"}, "notes_on_the_results": {"notes": ["Charges from +1 to −1 were calculated, in a supercell of 64 atoms whose images lie 9.8 Å apart. There, at one mean-value k-point, away from Γ, VASP relaxed eleven defect structures with PBEsol, and then, with r²SCAN, the best at each charge that the defect held. A relaxation stops, often at its first step in the second functional, once it is predicted to gain under 4 meV more in the first or 8 meV in the second, and that gain is counted. One that runs out of steps may have up to 50 meV left. The size correction (after Kumagai and Oba) uses a static permittivity of 18.2. Of two sites it is on the one that is lowest at a charge of −1, by 0.41 eV in PBEsol. Its other charges were started only there, and on another site its levels may differ.", "VASP then ran HSE06 on three of the defect's structures and on the perfect cell, with the atoms held. Those are the states that were stable in r²SCAN or might become so, and the hybrid hasn't tested any other charge. The valence-band top is the perfect cell's highest level, moved by r²SCAN's step from its k-point to the true top, and the gap of 5.0 eV is HSE06's by our DFT code.", "As the Fermi level rises through the gap, the defect's charge goes from +1 to 0, then −1. (+1/0) lies 0.91 eV above the valence-band top and 4.12 eV below the conduction-band bottom. (0/−1) lies 2.14 eV above the valence-band top and 2.89 eV below the conduction-band bottom.", "Counting from the valence-band top, the study from r²SCAN's energies, in the same gap, has (+1/0) at 0.92 eV; (0/−1) at 2.12 eV.", "At a charge of −1, it has 6 Ca at 2.41 Å, where O had 6 Ca at 2.45 Å. At a charge of 0, with one unpaired electron and 86% of the atoms' spin on one N, it has 6 Ca at 2.49 Å, where O had 6 Ca at 2.45 Å. At a charge of +1, with two unpaired electrons and 83% of the atoms' spin on one N, it has 6 Ca at 2.58 Å, where O had 6 Ca at 2.45 Å.", "HSE06 often makes so wide a gap too narrow, by a few tenths of an eV or, in the widest, by over 2 eV, so levels may lie further from one edge or both than is given, and one just inside the true gap may be missed."], "on_the_method": {"known_error": "Only two deep acceptors' levels were checked, which were 0.06 and 0.13 eV deeper than measured."}}, "run_times": {"this_property": ["Our DFT code, r²SCAN single point (8 atoms, 5×5×5 k-mesh): 4 s on 4 vCPUs (Intel Xeon 6975P-C).", "Our DFT code, HSE06 single point (8 atoms, 54 k-points): 6 s on 16 vCPUs (Intel Xeon).", "Our DFT code, r²SCAN single point with band energies (8 atoms, 256 k-points, bands at 4 k-points): 6 s on 4 vCPUs (Intel Xeon 6975P-C).", "Our DFT code, r²SCAN DFPT Γ-point phonons, permittivity and Born charges with their ground state (8 atoms, 5×5×5 k-mesh, further k-points of its own for the field's response): 37 s on 4 vCPUs (Intel Xeon Platinum 8375C).", "pydefect, finite-size charge corrections, 13 runs: 2 to 3 s each on 4 vCPUs (AMD EPYC), summing to 30 s.", "Its runs, timed or not, include those on the perfect crystal, and the semilocal search for the defect's structures."]}}